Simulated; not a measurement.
{"formula": "Pd2V2O7", "space_group": "C2/c", "property": "refractive index and optical absorption", "method": {"name": "r²SCAN by independent particles, moved to HSE06's gap, without excitons, local fields, phonons or spin–orbit coupling", "program": "dft", "known_error": "In our tests on 54 crystals with direct gaps over 1.2 eV, it missed the refractive index measured below the gap by 3% on average, while Abbe numbers were about a quarter too high, and absorption near the edge was often only half the measured."}, "notes": ["If this gap lies between the filled and the empty d levels of Pd, excitations within that shell can absorb light far below it.", "The onsets share the error of HSE06's gap. We have no test on such crystals, and in our tests on nine compounds of Pd, Pt or Ir without moments, none an oxide, fluoride or chloride, HSE06 missed the measured gap by 0.3 eV on average, either way.", "The remaining notes are on the crystal's structure and ground state.", "In our tests on compounds of Rh, Ir, Pd, Pt or Au with oxygen or a halogen, the gap in r²SCAN was typically 30 to 50% narrower than HSE06's, which may itself be too wide."], "caution": "Some of these results are doubtful; see the notes after them.", "structure": {"cell": {"a": 8.408, "b": 8.112, "c": 10.348, "beta": 97.89}, "sites": [["Pd", "8f", 0.2102, 0.0666, 0.4925], ["V", "8f", 0.1924, 0.2718, 0.7811], ["O", "4e", 0, 0.6335, 0.25], ["O", "8f", 0.1693, 0.0888, 0.8487], ["O", "8f", 0.1855, 0.1063, 0.1206], ["O", "8f", 0.2362, 0.2572, 0.3712]], "relaxed_in": "r²SCAN", "starting_structure": "a calculated one from the Alexandria database"}, "values": {"refractive_index_at_long_wavelengths": 2.23, "electronic_permittivity": 4.99, "refractive_index_at_589_nm": 2.4, "refractive_index_at_589_nm_by_polarisation": {"along a": 2.0, "perpendicular to the ab plane": 2.56, "along b": 2.58}, "birefringence_at_long_wavelengths": 0.469, "birefringence_at_589_nm": 0.571, "abbe_number": null, "onset_of_direct_absorption_at_1_per_μm_eV": 2.83, "onset_above_band_gap_eV": 0.18, "onset_of_direct_absorption_at_10_per_μm_eV": 3.03, "direct_absorption_at_589_nm_per_μm": 0, "efficiency_of_an_ideal_solar_cell_0.5_μm_thick_by_direct_absorption_percent": 6.5}, "ground_state": {"method": "r²SCAN", "program": "dft", "energy_above_hull_meV_per_atom": 51, "magnetic_order": "none"}, "notes_on_the_results": {"notes": ["Every transition is moved up by 1.41 eV, which makes the least direct gap 2.70 eV, as in HSE06. The band gap in HSE06 is 2.65 eV, and without phonons nothing is absorbed between the two.", "The transition across r²SCAN's least direct gap, at Γ, is forbidden or nearly so: its Kane energy 2|p|²/m is under 0.01 eV. The first transition at that point whose mean Kane energy is 1 eV or more lies 2.71 eV higher.", "Some polarisation reaches 1 per μm at 2.81 eV, and at 2.92 eV all of them do, a spread of 0.11 eV. The first polarisation lies at 17° from c and the last at 19° from a, 84° apart.", "Up to 10 eV, the mean ε₂, smoothed by 0.1 eV, has 6 peaks, of which the lowest in energy and the most prominent are 4.8 at 4.1 eV, 5.0 at 5.2 eV, 5.8 at 6.7 eV and 4.2 at 8.3 eV.", "The mean index rises by 0.1704 from 656 to 486 nm, for an Abbe number of 8.2, which doesn't count, since the crystal absorbs at or near those wavelengths.", "Sunlight (AM1.5G) offers 4.5 mA/cm² above the band gap of 2.65 eV, of which a film 500 nm thick on a mirror, with no reflection at its front, absorbs 3.0 by direct transitions. With only the radiative loss of a perfect absorber with that gap, a film's efficiency would be 6.5%. That is as uncertain as the absorption near the edge.", "The shift exceeds the gap that it corrects, so the strength of the absorption near the edge is uncertain."]}, "run_times": {"this_property": ["HSE06 single point with band energies (22 atoms, 48 k-points, bands at 4 k-points): 40 s on 16 vCPUs (AMD EPYC).", "r²SCAN single point with independent-particle optics (22 atoms, 50 k-points, 216 bands, k·p interpolation between the k-points): 2.4 min on 4 vCPUs (AMD EPYC).", "r²SCAN single point with independent-particle optics (22 atoms, 50 k-points, 1 k-point for the optics, 70 empty bands): 44 s on 4 vCPUs (AMD EPYC).", "Together these used 23 vCPU-minutes."]}}